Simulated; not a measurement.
{"formula": "K3PO4", "space_group": "Pnma", "property": "spin–orbit splittings at the band edges", "method": {"name": "r²SCAN with spin–orbit coupling", "program": "dft", "known_error": "In our tests on 11 semiconductors with no atom heavier than tellurium, r²SCAN's split-off energies were typically 5% under the measured ones (in Carrier and Wei, arXiv:cond-mat/0403409), while its gaps are usually too narrow, and its spin splittings have had only one test against measurement (Sakano et al., arXiv:1205.3005)."}, "notes": ["The bands, and so the gap, were made self-consistent with spin–orbit coupling, with no atom moved.", "The crystal has an inversion, which with time reversal keeps every level twofold, so no band's spins are split.", "The remaining notes are on the crystal's structure and ground state.", "The gap in r²SCAN is typically 20 to 30% too narrow, by our tests."], "structure": {"cell": {"a": 11.17, "b": 8.066, "c": 5.95}, "sites": [["K", "4c", 0.0686, 0.25, 0.1349], ["K", "8d", 0.1438, 0.0079, 0.6955], ["P", "4c", 0.385, 0.25, 0.7837], ["O", "4c", 0.2675, 0.25, 0.9227], ["O", "4c", 0.4922, 0.25, 0.9506], ["O", "8d", 0.1096, 0.5922, 0.1359]], "relaxed_in": "r²SCAN", "starting_structure": "a calculated one from the Materials Project"}, "values": {"r²SCAN_gap_without_the_coupling_eV": 4.76, "r²SCAN_gap_with_the_coupling_eV": 4.76, "valence_top_at": "Γ", "conduction_bottom_at": "Γ", "valence_spin_splitting_meV": 0, "valence_spin_splitting_coefficient_α_eV_Å": 0, "conduction_spin_splitting_meV": 0, "conduction_spin_splitting_coefficient_α_eV_Å": 0}, "ground_state": {"method": "r²SCAN", "program": "dft", "energy_above_hull_meV_per_atom": 0, "magnetic_order": "none"}, "notes_on_the_results": {"notes": ["Without the coupling, neither edge is a threefold level that lies clear of the other bands, so no split-off energy is given."]}, "run_times": {"this_property": ["r²SCAN+SOC single point with band energies (32 atoms, 16 k-points, with a search for the band edges over many further k-points): 28 s on 16 vCPUs (AMD EPYC)."]}}